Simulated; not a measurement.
{"material": "amorphous Si₆₉Mg₃₁ oxynitride with 64% N", "nominal_atomic_percent": {"Mg": 13.59, "N": 35.93, "O": 20.21, "Si": 30.26}, "how_its_cells_were_made": "The learned potential PET-MAD-S 1.6 cooled 6 melts of about 100 atoms (starting temperature 3500 to 4000 K) at 78 to 89 K/ps, with its pressure corrected to DFT's, to 45% of their starting temperature, and then to 300 K in a few ps. VASP, in r²SCAN+rVV10 without spin, then relaxed each glass's atoms and volume at 0 K. Springs kept the hot anions from pairing. So fast a quench leaves more disorder than a real glass has, and the composition may really crystallise or unmix.", "cell": "Number 2 of 6. One cell's values scatter about the glass's.", "atoms_in_the_cell": {"Mg": 13, "N": 36, "O": 21, "Si": 31}, "structure": {"method": "A learned potential's quench, last relaxed in r²SCAN+rVV10 by our DFT code.", "cubic_cell_side_angstrom": 10.465, "positions_angstrom": {"Mg": [[8.42, 2.96, 2.45], [0.03, 1.7, 0.01], [5.64, 9.32, 4.91], [5.43, 6.13, 4.18], [3.12, 1.28, 5.27], [0.74, 10.21, 2.91], [1.52, 6.25, 5.55], [1.47, 8.57, 0.28], [0.25, 0.87, 6.73], [7.63, 7.19, 9.57], [1.51, 7.14, 2.76], [3.7, 4.02, 5.72], [6.0, 3.11, 6.96]], "N": [[1.16, 5.08, 0.03], [8.99, 9.57, 0.32], [6.89, 9.46, 6.45], [9.31, 9.19, 3.09], [1.7, 2.48, 0.91], [3.13, 8.02, 1.66], [8.66, 4.7, 6.6], [0.71, 9.13, 8.97], [7.57, 6.09, 4.14], [2.4, 0.98, 9.16], [10.31, 5.61, 4.56], [3.13, 8.33, 9.23], [7.07, 1.12, 9.73], [9.16, 5.82, 9.49], [3.66, 4.22, 1.97], [0.04, 7.37, 1.19], [0.96, 8.57, 4.46], [7.82, 1.84, 6.8], [4.93, 1.97, 8.24], [2.08, 10.3, 6.74], [3.32, 5.77, 4.5], [3.59, 9.14, 4.68], [5.49, 3.49, 0.07], [1.42, 5.05, 2.5], [9.04, 7.67, 5.85], [4.39, 1.07, 0.46], [7.76, 3.06, 4.39], [7.0, 6.88, 7.62], [9.14, 5.04, 1.88], [7.72, 7.4, 1.5], [9.64, 0.87, 8.68], [3.06, 3.78, 9.12], [5.86, 2.3, 2.54], [6.65, 10.21, 1.63], [5.51, 8.12, 3.15], [2.35, 3.23, 4.34]], "O": [[0.3, 3.95, 8.21], [6.76, 0.62, 4.52], [2.15, 7.76, 6.62], [1.97, 5.9, 7.97], [10.28, 3.11, 3.23], [4.2, 0.02, 2.78], [5.55, 8.12, 0.31], [4.15, 6.04, 10.18], [5.56, 4.95, 5.96], [8.37, 3.31, 8.88], [1.18, 0.95, 4.34], [8.87, 1.59, 1.21], [2.75, 2.58, 6.8], [1.68, 10.4, 1.11], [9.31, 10.3, 5.56], [5.05, 2.43, 5.22], [10.25, 2.58, 5.71], [4.36, 6.81, 7.32], [5.59, 4.75, 8.37], [8.54, 8.7, 8.42], [6.26, 5.04, 2.2]], "Si": [[2.07, 4.09, 1.15], [2.62, 1.14, 0.44], [2.95, 7.22, 7.93], [0.85, 2.52, 4.38], [2.79, 4.6, 3.45], [5.28, 0.77, 1.87], [10.35, 4.79, 3.12], [8.19, 1.73, 8.54], [1.59, 4.65, 8.93], [4.54, 4.55, 9.6], [8.66, 3.14, 5.81], [8.81, 6.02, 5.3], [5.72, 5.95, 7.25], [2.19, 9.04, 5.57], [5.49, 1.85, 9.8], [7.7, 5.91, 2.49], [2.08, 9.91, 8.43], [6.33, 2.21, 4.21], [9.2, 8.39, 1.62], [10.1, 5.86, 0.43], [9.72, 8.8, 4.69], [3.95, 8.82, 3.02], [7.89, 0.4, 0.64], [5.28, 3.77, 1.72], [9.63, 9.66, 9.16], [7.82, 8.18, 7.0], [9.21, 4.61, 8.3], [3.99, 7.64, 0.17], [7.72, 0.31, 5.87], [6.37, 8.48, 1.74], [3.27, 2.24, 8.28]]}}, "density": {"method": "The volume that VASP's r²SCAN+rVV10 gave after the learned potential's quench.", "known_error": "It was 4% from the measured density (root mean square) in 45 oxide glasses and dense films.", "g_per_cm3": 2.94}, "thermal_conductivity": {"method": "Calculated by the harmonic theory of Allen and Feldman, in r²SCAN+rVV10 without spin, by our plane-wave PAW DFT code. That relaxed the cell's atoms again at its volume, to 0.003 eV/Å, and found its force constants by perturbation theory, at 500 eV and Γ. They were interpolated to 4×4×4 wavevectors, with the long-ranged forces of the Born charges. A mode's diffusivity sums its couplings to the others by the heat flux, and we gave that sum's delta function a Gaussian's standard deviation of 1.5 meV, which is four spacings of the lower half of the modes. The modes have Bose–Einstein statistics, and the structure is frozen at every temperature. Anharmonicity, the long free paths of sound waves, any electrons' heat and a film's interfaces are left out.", "known_error": "It usually reads low, and it failed its check on films. For about 55 bulk oxide glasses at room temperature, it gave a median 0.8 of the measured value, and 0.65 to 1.1 for eight in ten. About a quarter of those were measured as diffusivities, which we multiplied by our own heat capacities. For 19 oxide and nitride films the median was 0.8 too, but that range was 0.5 to 1.6, and it predicted the changes between one laboratory's films no better than assuming none. In–Zn and In–Ga–Zn oxides read 0.45 to 0.75, and no oxide of Hf or Zr could be checked. Other temperatures are nearly unchecked, and the cold values can be much lower still, as Si₃N₄'s was at 100 K.", "at_300_k_w_per_m_k": 1.29, "along_x_y_and_z_at_300_k_w_per_m_k": [1.26, 1.3, 1.31], "by_temperature_w_per_m_k": {"100 K": 0.51, "150 K": 0.8, "200 K": 1.02, "250 K": 1.17, "300 K": 1.29, "400 K": 1.44, "500 K": 1.54, "600 K": 1.59}}, "dielectric_response": {"method": "Perturbation theory in r²SCAN+rVV10 by our DFT code, on a shifted 2×2×2 mesh, with the ions' part from the harmonic modes at Γ. One soft mode can dominate that part in a cell.", "known_error": "These weren't themselves checked against measurements. In 356 oxide cells both constants were a median 2% above those of a method in VASP, whose static constant erred by about 25% against measured oxides. That one was 1.6 to 1.8 times too high for five of nine films with much La or Zr, and only 0.4 to 0.6 of the four highest measured constants, those of Nb₂O₅, SrTa₂O₆, LaLuO₃ and a bismuth borate.", "electronic_dielectric_constant": 3.53, "static_dielectric_constant": 12.2, "mean_born_charges_e": {"Mg": 2.11, "N": -2.33, "O": -2.01, "Si": 3.18}}, "run_times": ["r²SCAN+rVV10 relaxation, perturbation theory with a field and Allen–Feldman sums in our DFT code (101 atoms): 374 s on 16 vCPUs (AMD EPYC)."]}